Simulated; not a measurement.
{"formula": "Ta6CrRh", "space_group": "I4/mmm", "property": "plasma frequency and Fermi velocity", "method": {"name": "r²SCAN", "program": "The DFT code and BoltzTraP2 26.3.1", "known_error": "In our tests on 28 metals, its plasma frequencies missed the measured ones by 13% in the median and were mostly too high, most of all in the magnets Fe and FeSn, at 1.7 and 2.6 times the measured."}, "notes": ["BoltzTraP2 interpolated the bands from 161 irreducible k-points. The sums over the Fermi surface are at 300 K, without spin–orbit coupling. The plasma frequency is Drude's, unscreened. All electrons are taken to have one mean free path λ, which isn't calculated. Correlations that make electrons heavier are left out.", "The remaining notes are on the crystal's structure and ground state.", "r²SCAN puts the magnetic metals Cr, Fe and Co too low in energy beside many of their compounds, so one that has been made can seem unstable, most of all where that element is among its competing phases."], "values": {"plasma_frequency_eV": 5.09, "rms_fermi_velocity_1e5_m_per_s": 5.32, "resistivity_times_mean_free_path_1e-16_ohm_m2": 11.4, "lowest_plasma_frequency_eV": 3.62, "highest_plasma_frequency_eV": 5.69, "resistivity_times_mean_free_path_along_best_axis_1e-16_ohm_m2": 9.18, "resistivity_times_mean_free_path_along_worst_axis_1e-16_ohm_m2": 22.6}, "structure": {"cell": {"a": 4.51, "c": 13.091}, "sites": [["Ta", "4e", 0, 0, 0.2476], ["Ta", "8g", 0, 0.5, 0.1193], ["Cr", "2a", 0, 0, 0], ["Rh", "2b", 0, 0, 0.5]], "relaxed_in": "r²SCAN", "starting_structure": "a calculated one from the Alexandria database"}, "ground_state": {"method": "r²SCAN", "program": "dft", "energy_above_hull_meV_per_atom": 59, "magnetic_order": "none"}, "notes_on_the_results": {"notes": ["The plasma frequency is 5.69 eV in the ab plane and 3.62 along c, with a root mean square of 5.09. On their own k-mesh, these sums have 0.58 states per eV and atom at the Fermi level.", "The resistivity times λ is 9.18 × 10⁻¹⁶ Ω m² in the ab plane and 22.6 along c, with a harmonic mean of 11.4."]}, "run_times": {"this_property": ["r²SCAN single point with band energies, 2 runs (8 atoms, 400 k-points): 14 s (bands at 65 k-points) and 21 s (bands at 161 k-points) on 4 vCPUs (AMD EPYC).", "r²SCAN single point with band energies (8 atoms, 400 k-points, bands at 320 k-points): 12 s on 16 vCPUs (AMD EPYC).", "BoltzTraP2, band interpolation and Boltzmann transport, 2 runs (8 atoms): 10 s (11 bands, 65 irreducible k-points) and 11 s (9 bands, 161 irreducible k-points) on 4 vCPUs (AMD EPYC).", "Together these used 6.9 vCPU-minutes."]}}